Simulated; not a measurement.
{"formula": "K2PbNp3S8", "space_group": "R3m", "property": "electric field gradients and quadrupole couplings", "method": {"name": "r²SCAN+rVV10", "program": "dft", "known_error": "In our tests on 74 crystals, none a known magnet or with a U, 83 quadrupole couplings lay typically 10% from the measured ones, but small ones can be far off, and in four salts with nearly degenerate d orbitals Fe's Mössbauer splittings were mostly 1.6 to 3 times too large."}, "notes": ["The gradients are for atoms at rest. Vzz is the tensor's principal value of largest size. A coupling is the size of eQVzz/h, for the isotope's tabulated quadrupole moment Q (Stone, IAEA, INDC(NDS)-0833, 2021). A site's number counts its element's sites in the structure's order.", "Spin–orbit coupling is left out, which can move the gradients at and beside Pb and Np. In our tests it moved some heavy elements' by next to nothing, and Bi's in Bi₂Se₃ by over half.", "We haven't compared a gradient at Pb with measurement, so the known error doesn't cover it.", "The gradients are those of the magnetic state, whose order, uneven filling of the orbitals or slight distortion can give a site a gradient or an asymmetry that the structure's symmetry forbids. Where it makes a site's atoms differ, the largest is given. An NQR line leaves out the hyperfine field of that order, which would split it.", "The remaining notes are on the crystal's structure and ground state.", "A partly filled 5f shell has several states in r²SCAN, and a calculation can end in one that is up to 0.1 eV per atom above the lowest, with another gap and another ranking of the magnetic orders.", "The ground state's moments on neptunium are the spins alone, without the orbital moments that spin–orbit coupling brings. The real moments on neptunium, and their order, may be quite different, or they may vanish.", "r²SCAN puts the filled 5f levels of neptunium too high and the empty ones too low, so the real gap may be much wider than r²SCAN's.", "With spin–orbit coupling a gap in r²SCAN+rVV10 is usually too narrow, so it needn't be nearer the real one than the gap without.", "r²SCAN+rVV10 can choose the wrong magnetic order, or give one to a crystal that really has none."], "structure": {"cell": {"a": 8.127, "c": 22.457}, "sites": [["K", "3a", 0, 0, 0], ["K", "3a", 0, 0, 0.3655], ["Pb", "3a", 0, 0, 0.6152], ["Np", "9b", 0.1686, 0.8314, 0.8313], ["S", "3a", 0, 0, 0.2294], ["S", "3a", 0, 0, 0.7694], ["S", "9b", 0.1519, 0.8481, 0.103], ["S", "9b", 0.1756, 0.8244, 0.5643]], "relaxed_in": "r²SCAN+rVV10", "starting_structure": "a calculated one from the Alexandria database"}, "values": {"sites": {"K1": {"Vzz_1e21_V_per_m2": -1.93, "asymmetry": 0.0, "Vzz_axis": "along c", "isotope": "39K", "quadrupole_coupling_size_MHz": 2.81, "highest_NQR_line_MHz": 1.41}, "K2": {"Vzz_1e21_V_per_m2": -1.63, "asymmetry": 0.0, "Vzz_axis": "along c (towards a neighbouring S)", "isotope": "39K", "quadrupole_coupling_size_MHz": 2.37, "highest_NQR_line_MHz": 1.19}, "Pb": {"Vzz_1e21_V_per_m2": -0.3, "asymmetry": 0.41}, "Np": {"Vzz_1e21_V_per_m2": null}, "S1": {"Vzz_1e21_V_per_m2": -1.09, "asymmetry": 0.01, "isotope": "33S", "quadrupole_coupling_size_MHz": 1.83, "highest_NQR_line_MHz": 0.916}, "S2": {"Vzz_1e21_V_per_m2": 0.95, "asymmetry": 0.03, "isotope": "33S", "quadrupole_coupling_size_MHz": 1.59, "highest_NQR_line_MHz": 0.797}, "S3": {"Vzz_1e21_V_per_m2": -1.49, "asymmetry": 0.07, "isotope": "33S", "quadrupole_coupling_size_MHz": 2.51, "highest_NQR_line_MHz": 1.25}, "S4": {"Vzz_1e21_V_per_m2": 5.21, "asymmetry": 0.45, "isotope": "33S", "quadrupole_coupling_size_MHz": 8.74, "highest_NQR_line_MHz": 4.52}}}, "ground_state": {"method": "r²SCAN+rVV10", "program": "dft", "energy_above_hull_meV_per_atom": 101, "magnetic_order": "antiferromagnetic"}, "notes_on_the_results": {"notes": ["In 10²¹ V/m², Vzz comes out as +19.7 (asymmetry 0.50) at Np. That isn't given as a value, since the f shell may be partly filled, and this calculation can't be relied on for which of its orbitals are filled."]}, "run_times": {"this_property": ["r²SCAN+rVV10 single point with electric field gradients (28 atoms, 64 k-points, spin-polarised): 35 min on 16 vCPUs (Intel Xeon)."]}}